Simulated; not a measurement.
{"formula": "Li2C5O5·2H2O", "space_group": "C2/c", "property": "band gap under pressure", "method": {"name": "r²SCAN+rVV10, from cells of slightly less and more volume with the shape and atoms relaxed, at 0 K", "program": "dft", "known_error": "In our tests of r²SCAN on nine mostly stiff crystals without moments, the gap's dE/d ln V was on average 1.0 eV from the measured one and its dE/dP 7 meV per GPa, though a soft crystal's error per GPa can be many times that."}, "notes": ["Its molecules, chains or layers are only weakly bound to one another, so the modulus, and any slope per GPa, is rough.", "The remaining notes are on the crystal's structure and ground state.", "The gap in r²SCAN+rVV10 is typically 20 to 30% too narrow, by our tests."], "values": {"gap_slope_with_pressure_meV_per_GPa": -39.6, "gap_slope_with_log_volume_eV": 1.03, "least_direct_gap_slope_with_log_volume_eV": 1.91, "hydrostatic_bulk_modulus_GPa": 26.0}, "structure": {"cell": {"a": 14.863, "b": 7.564, "c": 6.38, "beta": 105.79}, "sites": [["Li", "8f", 0.112, 0.0584, 0.3128], ["H", "8f", 0.1983, 0.1389, 0.6865], ["H", "8f", 0.2435, 0.0388, 0.1328], ["C", "4e", 0, 0.7395, 0.25], ["C", "8f", 0.0513, 0.441, 0.275], ["C", "8f", 0.0827, 0.374, 0.791], ["O", "4e", 0, 0.9056, 0.25], ["O", "8f", 0.1024, 0.3091, 0.2988], ["O", "8f", 0.1654, 0.3239, 0.8317], ["O", "8f", 0.1835, 0.0242, 0.6151]], "relaxed_in": "r²SCAN+rVV10", "starting_structure": "a measured one from the Crystallography Open Database"}, "ground_state": {"method": "r²SCAN+rVV10", "program": "dft", "energy_above_hull_meV_per_atom": 177, "band_gap_eV": 1.87, "magnetic_order": "none"}, "notes_on_the_results": {"notes": ["With 2% less and more volume (steps of 0.02 in ln V), and the shape and atoms relaxed, the pressure changes by +0.55 and −0.49 GPa, which is a bulk modulus of 26.0 GPa. Each 1% of volume changes a by 0.20%, b by 0.08% and c by 0.76%, and the angles too.", "The r²SCAN+rVV10 gap changes by −20 meV when squeezed and by +21 meV when stretched, so dE/d ln V is 1.03 eV and dE/dP is −39.6 meV per GPa.", "The least direct gap changes by −42 meV when squeezed and by +35 meV when stretched, so its dE/d ln V is 1.91 eV and its dE/dP is −73.7 meV per GPa."]}, "run_times": {"this_property": ["r²SCAN+rVV10 relaxation in a fixed cell, 7 runs (36 atoms, 120 k-points): from 11 s (2 steps) to 51 s (7 steps) on 16 vCPUs (AMD EPYC), summing to 3.1 min.", "r²SCAN+rVV10 single point with band energies, 3 runs (36 atoms, bands at 33 k-points): from 7 s (30 k-points) to 9 s (32 k-points) on 16 vCPUs (AMD EPYC), summing to 24 s.", "Together these used 56 vCPU-minutes."]}}